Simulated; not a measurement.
{"formula": "LiPaBr5", "space_group": "C2/c", "property": "refractive index and optical absorption", "method": {"name": "r²SCAN+rVV10 by independent particles, moved to HSE06's gap, without excitons, local fields, phonons or spin–orbit coupling", "program": "dft", "known_error": "We have no test on magnets, and in our tests on 54 other crystals with direct gaps over 1.2 eV, it missed the refractive index measured below the gap by 3% on average."}, "notes": ["Spin–orbit coupling, which is left out, splits a partly filled f shell, and may change the gap and this spectrum markedly.", "The onsets share the error of HSE06's gap. We have no test on such magnets, and in our tests on four magnetic dioxides of actinides HSE06 missed the measured gap by 0.3 eV on average.", "Coordinates of k are in the reciprocal axes of the conventional cell.", "The remaining notes are on the crystal's structure and ground state.", "Few compounds of Pa have been made, so a missing competing phase is likelier than usual.", "A partly filled 5f shell has several states in r²SCAN, and a calculation can end in one that is up to 0.1 eV per atom above the lowest, with another gap and another ranking of the magnetic orders.", "r²SCAN puts the filled 5f levels of protactinium too high and the empty ones too low, so the real gap may be much wider than r²SCAN's, as it was by 1.5 to 2 eV in our tests of three dioxides.", "With spin–orbit coupling a gap in r²SCAN+rVV10 is usually too narrow, so it needn't be nearer the real one than the gap without.", "r²SCAN+rVV10 can choose the wrong magnetic order, or give one to a crystal that really has none."], "caution": "Some of these results are doubtful; see the notes after them.", "values": {"refractive_index_at_long_wavelengths": 1.76, "electronic_permittivity": 3.08, "refractive_index_at_589_nm": 1.79, "refractive_index_at_589_nm_by_polarisation": {"at 53° from a": 1.76, "along b": 1.8, "at 25° from c": 1.8}, "birefringence_at_long_wavelengths": 0.036, "birefringence_at_589_nm": 0.04, "abbe_number": 35, "onset_of_direct_absorption_at_1_per_μm_eV": 4.53, "onset_above_band_gap_eV": 1.26, "onset_of_direct_absorption_at_10_per_μm_eV": 5.58, "direct_absorption_at_589_nm_per_μm": 0, "efficiency_of_an_ideal_solar_cell_0.5_μm_thick_by_direct_absorption_percent": 0.2}, "structure": {"cell": {"a": 10.777, "b": 9.48, "c": 10.776, "beta": 117.74}, "sites": [["Li", "4e", 0, 0.1416, 0.25], ["Pa", "4c", 0.25, 0.25, 0], ["Br", "4e", 0, 0.6734, 0.25], ["Br", "8f", 0.1153, 0.3163, 0.1567], ["Br", "8f", 0.1713, 0.0309, 0.4786]], "relaxed_in": "r²SCAN+rVV10", "starting_structure": "a calculated one from the Alexandria database"}, "ground_state": {"method": "r²SCAN+rVV10", "program": "dft", "energy_above_hull_meV_per_atom": 70, "magnetic_order": "antiferromagnetic"}, "notes_on_the_results": {"notes": ["Every transition is moved up by 2.14 eV, which makes the least direct gap 3.27 eV, as in HSE06. That is also its band gap.", "The transition across r²SCAN+rVV10's least direct gap, at the zone-boundary point k = (1, 0, −0.5), is forbidden or nearly so: its Kane energy 2|p|²/m is under 0.01 eV. No transition at that point up to 3.0 eV higher has a mean Kane energy of 1 eV.", "Direct absorption that is under 1 per μm, but can still matter in a thick piece, begins at the least direct gap of 3.27 eV.", "Some polarisation reaches 1 per μm at 4.50 eV, and at 4.97 eV all of them do, a spread of 0.46 eV. The first polarisation lies at 21° from c and the last at 52° from a, 87° apart.", "Up to 10 eV, the mean ε₂, smoothed by 0.1 eV, has peaks of 0.24 at 5.0 eV, 2.2 at 6.3 eV and 4.5 at 7.9 eV.", "The shift exceeds the gap that it corrects, so the strength of the absorption near the edge is uncertain. Where that absorption is strong, the index is uncertain too, even at long wavelengths. In a magnet one shift for all transitions is crude, and those within an ion's own shell, which colour many such crystals, are missing. With Pa, spin–orbit coupling could lower the edge by anything from almost nothing to about 1.2 eV, and no value from this spectrum is corrected for that. If p, d or f levels of Pa form a band edge, spin–orbit coupling mixes them, which can brighten a weak or forbidden transition, though not one that parity forbids, and can shrink the spread between polarisations. r²SCAN+rVV10 misplaces the f levels of Pa, so the transitions from or to them are unreliable.", "The remaining notes are on the crystal's structure and ground state.", "The ground state's moments on protactinium are the spins alone, without the orbital moments that spin–orbit coupling brings. The real moments on protactinium, and their order, may be quite different, or they may vanish."]}, "run_times": {"this_property": ["HSE06 single point with band energies, 2 runs (14 atoms, 18 k-points, spin-polarised): 10 min (bands at 4 k-points) and 16 min (bands at 6 k-points) on 16 vCPUs (Intel Xeon).", "PBEsol+U single point, 2 runs (14 atoms, 9 k-points, spin-polarised): 34 to 45 s each on 4 vCPUs (Intel Xeon).", "PBEsol+U search for the lowest filling of the orbitals (14 atoms, 9 k-points, spin-polarised, light settings): 92 s on 4 vCPUs (Intel Xeon).", "r²SCAN+rVV10 single point with independent-particle optics, 2 runs (14 atoms, 98 k-points, spin-polarised): 2.5 min (1 k-point for the optics, 48 empty bands) and 23 min (108 empty bands, k·p interpolation between the k-points) on 16 vCPUs (Intel Xeon).", "Together these used 14 vCPU-hours."]}}